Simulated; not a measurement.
{"material": "amorphous Ge₂₂Te₆₃Se₁₅", "family": "infrared chalcogenide glasses", "design": {"base": "Te", "second": "Ge", "second_percent": 22, "third": "Se", "third_percent": 15, "fourth": null, "fourth_percent": 0}, "nominal_atomic_percent": {"Ge": 22.0, "Se": 15.0, "Te": 63.0}, "method": "One cell of this glass, which learned potentials quenched from the melt and DFT then relaxed. One cell's values scatter about the glass's. The melts were cooled under a load, which was chosen to bring six trial glasses near their measured densities. So fast a quench leaves more disorder than a real glass has, and the composition may really crystallise or unmix. VASP then calculated the cells in r²SCAN+rVV10 at one k-point, without spin. A cell counts as relaxed if no force is over 0.15 eV/Å. A learned potential proposes how the ions follow a strain or a field, and directions in which it slides are pinned. That can leave one cell's modulus a fifth too high. The moduli are Voigt's averages, an upper bound. Neighbours are counted within 0.4 Å of the sum of their covalent radii but not across four-membered rings, and their means are over the atoms. The mean bond length averages each kind of bond's median. The formation energy is from the elements' crystals and molecules, whose runs had their own cutoff and k-meshes, with no correction. The electrons' responses are plain r²SCAN's. The spectrum is of independent electrons on a finer mesh, with the empty bands raised by HSE06's shift. Tauc's line is fitted where α is 100,000 to 400,000 per cm. The index is at 1550 nm, from that spectrum alone. The index leaves out the defects' absorption, below the Tauc gap or under 0.25 eV in r²SCAN. A nearly gapless cell's index can be a fifth from the others'.", "check_against_measurements": {"summary": "Against measurements on chalcogenide films and glasses, this method's mean error, and its root-mean-square error in a change, were: density 3% low and 4% (32 cases, and 1 with no value); Young's modulus 14% low and 20% (32 cases); index 7% high and 11% (18 cases); dielectric constant κ 4% high and 24% (8 cases, and 2 with no value); Tauc gap 22% low and 29% (27 cases). Over amorphous materials of all sorts, they were 1% high and 2% for 50 bond lengths, and 1% high and 13% for 53 coordination numbers. Between like materials the Tauc gap did no better than predicting no change. There were too few cases to judge dielectric constant κ. No formation energy or thermal conductivity was compared.", "properties": {"density": {"bar": "met", "least_change_taken_as_resolved": "10%"}, "Young's modulus": {"bar": "missed, with an error in a change of 20%, against a bar of 13% and 44% for predicting no change", "least_change_taken_as_resolved": "22%"}, "refractive index": {"bar": "missed, with an error in a change of 11%, against a bar of 3.5% and 22% for predicting no change", "least_change_taken_as_resolved": "13%"}, "mean bond length": {"bar": "missed, with an error in a change of 2.7% among films, against a bar of 2% and 22% for predicting no change", "least_change_taken_as_resolved": "4%"}, "mean coordination number": {"bar": "missed, with an error in a change of 13% (15% among films), against a bar of 10% and 69% for predicting no change", "least_change_taken_as_resolved": "17%"}}, "failed": {"Tauc gap, between like materials": "an error in a change of 29%, against a bar of 9% and 24% for predicting no change"}}, "atoms_in_the_cell": {"Ge": 22, "Se": 15, "Te": 63}, "density_g_per_cm3": 5.225, "youngs_modulus_gpa": 19.659, "mean_coordination": 2.62, "mean_bond_length_angstrom": 2.651, "formation_energy_ev_per_atom": 0.018, "refractive_index": 3.914, "tauc_gap_ev": 0.854, "bulk_modulus_gpa": 15.819, "shear_modulus_gpa": 7.603, "hse06_gap_between_levels_at_gamma_ev": 0.912, "failures": ["It gave no response to a field. The electrons didn't reach self-consistency."], "structure_from_the_learned_potential": {"cubic_cell_side_angstrom": 14.99, "positions_angstrom": {"Ge": [[4.181, 4.966, 12.786], [10.522, 8.48, 14.84], [1.054, 14.078, 0.73], [13.215, 13.94, 8.01], [5.817, 5.333, 1.196], [6.621, 11.424, 8.559], [4.167, 13.189, 2.414], [1.751, 0.887, 3.952], [11.007, 8.732, 3.515], [12.971, 14.101, 13.587], [7.622, 13.553, 11.718], [2.387, 4.452, 2.838], [3.087, 10.223, 8.413], [10.378, 11.866, 13.169], [5.689, 7.603, 8.396], [11.733, 0.458, 5.719], [5.373, 0.792, 5.969], [0.528, 7.992, 7.184], [14.442, 10.912, 9.412], [1.322, 6.0, 14.42], [1.901, 14.784, 7.169], [12.979, 6.166, 0.838]], "Se": [[3.388, 6.982, 13.782], [0.239, 14.874, 13.616], [3.388, 14.39, 0.52], [12.13, 9.905, 5.262], [4.325, 10.816, 2.225], [9.675, 12.63, 11.01], [11.449, 0.516, 8.097], [3.899, 0.976, 7.94], [0.078, 0.673, 2.244], [12.736, 11.74, 13.134], [9.397, 9.668, 13.122], [8.99, 7.136, 1.13], [13.322, 13.65, 5.621], [12.37, 11.948, 8.969], [11.936, 6.902, 13.788]], "Te": [[8.55, 8.742, 6.79], [0.589, 1.88, 6.024], [9.395, 2.994, 5.378], [13.209, 2.705, 11.904], [0.694, 10.737, 7.064], [0.311, 14.716, 9.426], [7.537, 4.271, 2.892], [9.086, 5.227, 8.797], [0.513, 5.067, 4.615], [11.755, 0.376, 11.643], [1.563, 9.508, 12.148], [4.257, 8.824, 6.325], [11.653, 10.159, 1.451], [3.858, 2.382, 3.479], [3.663, 5.602, 5.918], [13.476, 5.406, 8.846], [2.597, 10.449, 0.172], [6.084, 9.578, 10.226], [8.139, 5.055, 12.632], [11.622, 6.226, 3.076], [6.352, 12.152, 13.515], [7.579, 0.96, 12.832], [14.438, 2.822, 9.399], [13.993, 8.691, 10.649], [4.727, 11.671, 6.738], [7.798, 14.718, 7.315], [3.085, 4.586, 8.428], [8.774, 2.315, 1.295], [3.273, 7.034, 9.722], [10.533, 3.448, 14.552], [8.395, 8.499, 4.028], [2.225, 3.666, 11.605], [12.871, 7.782, 6.556], [6.821, 2.978, 6.975], [8.837, 11.485, 7.224], [4.035, 12.658, 12.016], [9.445, 13.584, 14.951], [9.362, 14.965, 4.633], [11.916, 14.356, 0.98], [3.389, 0.387, 12.124], [0.364, 11.597, 1.226], [11.374, 4.285, 7.284], [6.46, 5.505, 5.768], [13.15, 3.559, 0.615], [1.377, 3.647, 0.556], [12.278, 2.715, 4.594], [7.482, 11.52, 3.081], [0.965, 12.071, 11.161], [10.048, 12.294, 3.848], [6.145, 13.829, 9.522], [5.15, 3.4, 14.604], [10.015, 6.934, 10.761], [5.561, 1.802, 11.023], [6.555, 14.176, 2.52], [0.116, 7.658, 0.951], [2.656, 13.516, 4.552], [0.657, 7.856, 4.47], [6.761, 7.402, 14.799], [3.904, 6.538, 2.525], [5.903, 5.947, 11.111], [8.796, 3.047, 10.728], [0.217, 5.557, 12.105], [11.49, 8.637, 8.988]]}}, "structure_relaxed_by_dft": {"cubic_cell_side_angstrom": 15.094, "positions_angstrom": {"Ge": [[4.273, 5.062, 12.879], [10.496, 8.548, 14.964], [0.975, 14.141, 0.841], [13.321, 14.016, 8.088], [5.878, 5.343, 1.252], [6.662, 11.539, 8.506], [4.157, 13.314, 2.5], [1.745, 0.895, 3.992], [11.058, 8.729, 3.566], [13.022, 14.166, 13.702], [7.592, 13.637, 11.727], [2.374, 4.487, 2.853], [3.158, 10.299, 8.431], [10.403, 11.914, 13.237], [5.72, 7.652, 8.46], [11.854, 0.412, 5.777], [5.43, 0.972, 6.005], [0.603, 8.071, 7.142], [14.636, 10.989, 9.387], [1.357, 6.041, 14.534], [1.942, 15.036, 7.226], [13.046, 6.195, 0.811]], "Se": [[3.464, 7.027, 13.976], [0.217, 14.842, 13.775], [3.313, 14.442, 0.581], [12.181, 9.904, 5.339], [4.255, 10.927, 2.301], [9.653, 12.652, 11.067], [11.539, 0.482, 8.155], [3.889, 1.269, 7.959], [0.012, 0.65, 2.346], [12.759, 11.79, 13.234], [9.412, 9.72, 13.208], [9.008, 7.154, 1.163], [13.457, 13.719, 5.704], [12.53, 12.032, 9.111], [11.955, 6.998, 13.896]], "Te": [[8.669, 8.765, 6.861], [0.591, 1.962, 6.035], [9.698, 3.1, 5.272], [13.329, 2.694, 11.997], [0.685, 10.802, 6.987], [0.327, 14.852, 9.449], [7.615, 4.229, 2.903], [9.209, 5.212, 8.747], [0.48, 5.167, 4.581], [11.881, 0.359, 11.732], [1.592, 9.617, 12.201], [4.236, 8.783, 6.35], [11.704, 10.164, 1.497], [3.837, 2.382, 3.429], [3.722, 5.539, 6.015], [13.575, 5.429, 9.074], [2.545, 10.582, 0.316], [5.805, 9.791, 10.172], [8.312, 4.969, 12.556], [11.706, 6.241, 3.061], [6.34, 12.389, 13.658], [7.62, 0.992, 12.805], [14.59, 2.827, 9.481], [14.146, 8.865, 10.792], [4.814, 11.615, 6.594], [7.81, 14.87, 7.281], [3.258, 4.566, 8.58], [8.84, 2.289, 1.269], [3.365, 7.067, 9.853], [10.575, 3.489, 14.633], [8.443, 8.559, 4.093], [2.292, 3.755, 11.688], [12.933, 7.812, 6.688], [7.038, 3.032, 6.951], [8.976, 11.449, 7.352], [4.012, 12.777, 12.147], [9.481, 13.629, 15.016], [9.432, 0.067, 4.71], [11.919, 14.402, 0.974], [3.379, 0.391, 12.293], [0.327, 11.685, 1.45], [11.594, 4.281, 7.363], [6.526, 5.555, 5.779], [13.194, 3.579, 0.524], [1.433, 3.692, 0.546], [12.467, 2.638, 4.575], [7.542, 11.654, 3.144], [1.048, 12.179, 11.144], [10.084, 12.481, 3.811], [6.1, 13.931, 9.505], [5.318, 3.463, 14.629], [10.177, 6.745, 10.842], [5.517, 1.697, 11.036], [6.561, 14.296, 2.561], [0.079, 7.721, 0.899], [2.731, 13.671, 4.704], [0.57, 7.949, 4.422], [6.676, 7.579, 0.083], [3.942, 6.529, 2.598], [6.004, 6.11, 11.238], [8.735, 2.971, 10.657], [0.273, 5.61, 12.202], [11.636, 8.659, 9.063]]}}, "run_times": ["melt and quench on a learned NEP in LAMMPS, and an anneal on PET-MAD-S 1.6, 6 runs (100 atoms): 629 to 1,076 s each on 4 vCPUs (AMD EPYC, Intel Xeon).", "r²SCAN+rVV10 relaxation in VASP, 6 runs (100 atoms): 776 to 4,186 s each on 16 vCPUs (AMD EPYC, Intel Xeon).", "r²SCAN response to a field in VASP, 3 runs (100 atoms): 2,755 to 3,940 s each on 16 vCPUs (AMD EPYC).", "r²SCAN+rVV10 force constants in VASP, 3 runs (100 atoms): 751 to 841 s each on 16 vCPUs (AMD EPYC).", "r²SCAN+rVV10 elastic constants in VASP, 6 runs (100 atoms): 1,224 to 1,785 s each on 16 vCPUs (AMD EPYC).", "HSE06 levels in VASP, 4 runs (100 atoms): 181 to 327 s each on 16 vCPUs (AMD EPYC).", "r²SCAN optical spectrum in VASP, 4 runs (100 atoms): 449 to 1,029 s each on 16 vCPUs (AMD EPYC, Intel Xeon).", "r²SCAN response to a field in VASP, with no result: 4,227 s on 16 vCPUs (Intel Xeon)."]}